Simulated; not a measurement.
{"what": "The passage of one Mo atom through graphene with a divacancy.", "series": ["Metals through graphene with a divacancy (the metal changes)", "Mo through openings in graphene (the opening changes)", "Mo through sheets with a divacancy (the sheet changes)"], "method": "Plane-wave PAW DFT in our DFT code, with a smooth cutoff about 450 eV, Gaussian smearing of 0.05 eV, a dipole correction and a search for lower electronic states at each minimum and top. Structures, and every value that names no other method, are from r²SCAN+rVV10 on a shifted 2×2 k-mesh, at its own lattice constant. The values of HSE06+rVV10, rev-vdW-DF2, RPBE are single points at those structures, and not their own minima or saddles. HSE06's rVV10 has our DFT code's own fitted damping. RPBE has no dispersion. Each value under energies includes the change that r²SCAN+rVV10 gave on a shifted 4×4 k-mesh. The periodic cell is neutral, with one guest, and the sheet free-standing, with no substrate, metal film or field. Energies are static, with no zero-point or thermal terms, and with collinear spin and no spin–orbit coupling.", "search": "The learned potential PET-MAD-S 1.6 proposed the structures: it dropped the atom on up to ten spots of each face (or of one, where they're alike) and put it at 16 random places in the sheet, all within 2.5 Å of the defect's middle, and relaxed 15 ways through, of which 1 had its minima relaxed in DFT. The minima and tops given here were then relaxed in r²SCAN+rVV10, with every atom free and the cell fixed, the tops by a climbing elastic band. The atom was also dropped into the widest channel in r²SCAN+rVV10 itself. The path is the lowest over all those hops, which may be joined through copies by symmetry. Hops that looked far lower than the highest weren't climbed. No path was tried on which the atom stays behind in place of one of the sheet's, so a lower route may exist.", "lab_check": "The barriers are unchecked, as we found no measured one for a metal's passage through a known opening. Against related measurements, mostly on supported sheets or bulk crystals, r²SCAN+rVV10 missed two of our marks. Taking a top under the free atom's energy plus 0.3 eV as passable, it gave 4 of 5 reported outcomes (3 of them inferred with DFT's help), but not the only one that was blocked, Au at bilayer silica. For K on graphene it gave a binding 46% (0.46 eV) stronger, and a height just over 7% lower, than those on graphite, against marks of 25% and 7%. It met our marks on 6 bond lengths in graphene's holes (1.2% off on average; 4 are EXAFS fits of N-doped carbon powders) and on adatoms' sites and magnetism (5 of 6 right, but not Co's site).", "known_errors": "The search can miss a lower path or minimum. A second one, with other random starts and twice the effort, moved 5 of 58 random cases' barriers by over 0.1 eV: one down by 0.4 eV (53%), and four up by 8 to 14%. Another learned potential led DFT to a barrier over 0.1 eV lower in 2 of 27 (by 4 to 5%), and to such a deeper minimum in 1 of 28 (by 7% of its binding). Cells about twice as large moved 10 barriers by 0.05 eV on average (1.5% of their mean, but 45% of the smallest), and their binding energies by up to 7%, though the cases that depend most on the k-mesh weren't among them. In 4 cases VASP, on the same structures, differed by up to 0.02 eV in the barrier (at most 8%) and up to 0.13 eV in the binding energy (29% of that one).", "definitions": "A minimum counts if the guest has pulled none of the sheet's atoms from its place and lies within 3.3 Å of the defect's axis, or else only where no other was found. A landing is the lowest such one that an atom dropped from that side relaxed into, which can lie within the sheet, or at which the proposed paths stopped at over 0.5 Å from the middle on that side, if the way from there has the same top. A barrier is the path's top over that landing, so it leaves out the energy to get away again afterwards. The binding energy is the free atom's and the empty sheet's, less that of the deepest minimum that counts, which needn't lie on the path. A height is over the sheet's middle plane, as that lies about the atom. The solid metal is bcc Mo.", "empty_sheet": {"cell": "C70", "unstrained_lattice_constant_A": 2.455, "faces_are_alike": true, "widest_straight_channel_radius_to_the_nuclei_A": 1.77, "buckling_A": 0.01, "cell_moment_muB": {"r²SCAN+rVV10": 0.0, "HSE06+rVV10": 0.0, "rev-vdW-DF2": 0.0, "RPBE": 0.0}, "work_function_of_the_upper_face_eV": 4.47, "about": "This is the lowest form that was found from starts near the plain cut. One whose atoms have hopped to other sites could be lower.", "largest_move_as_the_opening_relaxed_A": 0.34}, "free_atom_moment_muB": {"r²SCAN+rVV10": 6.0, "HSE06+rVV10": 6.0, "rev-vdW-DF2": 6.0, "RPBE": 6.0}, "outcome": "In r²SCAN+rVV10 the opening holds the atom 6.5 eV more tightly than the perfect sheet does, so getting away costs more than passing.", "energies": {"barrier_from_above_eV": {"r²SCAN+rVV10": 1.75, "HSE06+rVV10": 1.59, "rev-vdW-DF2": 1.73, "RPBE": 1.86}, "binding_energy_eV": {"r²SCAN+rVV10": 6.78, "HSE06+rVV10": 6.85, "rev-vdW-DF2": 6.83, "RPBE": 5.63}, "top_over_the_free_atom_eV": {"r²SCAN+rVV10": -5.03, "HSE06+rVV10": -5.26, "rev-vdW-DF2": -5.1, "RPBE": -3.77}, "deepest_minimum_over_the_solid_metal_eV": {"r²SCAN+rVV10": -0.79}, "top_over_the_solid_metal_eV": {"r²SCAN+rVV10": 0.96}, "deepest_minimum_over_an_adatom_on_the_perfect_sheet_eV": {"r²SCAN+rVV10": -6.48, "HSE06+rVV10": -6.58, "rev-vdW-DF2": -6.48, "RPBE": -5.81}, "top_over_an_adatom_on_the_perfect_sheet_eV": {"r²SCAN+rVV10": -4.73, "HSE06+rVV10": -4.99, "rev-vdW-DF2": -4.75, "RPBE": -3.94}}, "agreement": {"barrier_from_above": "The 4 functionals span 0.27 eV (15% of r²SCAN+rVV10's value), and agree on the sign.", "binding_energy": "The 4 functionals span 1.22 eV (18% of r²SCAN+rVV10's value), and agree on the sign.", "top_over_the_free_atom": "The 4 functionals span 1.49 eV (30% of r²SCAN+rVV10's value), and agree on the sign."}, "rates": {"about": "log₁₀ of the passages a second of an atom at the upper landing, by Arrhenius's law with an assumed, and not calculated, attempt frequency of 10¹³ per second. It leaves out getting away on the far side, and the atom's leaving by easier ways.", "at_100_C": {"r²SCAN+rVV10": -10.6, "HSE06+rVV10": -8.5, "rev-vdW-DF2": -10.4, "RPBE": -12.1, "spread_in_decades": 3.6}, "at_400_C": {"r²SCAN+rVV10": -0.1, "HSE06+rVV10": 1.1, "rev-vdW-DF2": 0.0, "RPBE": -0.9, "spread_in_decades": 2.0}}, "landing_from_above": {"height_A": 0.95, "nearest_neighbours_A": {"C": [2.08, 2.08, 2.08, 2.08]}, "guest_hirshfeld_moment_muB": 1.71, "guest_bader_charge_e": 1.38, "sheet_bonds_opened": ["C–C from 1.81 to 2.61 Å", "C–C from 1.81 to 2.61 Å"], "largest_move_of_a_sheet_atom_A": 0.51, "cell_moment_muB": {"r²SCAN+rVV10": 2.0, "HSE06+rVV10": 2.0, "rev-vdW-DF2": 1.88, "RPBE": 2.0}, "work_function_of_the_upper_face_eV": 4.15}, "top_of_the_path": {"height_A": -0.15, "nearest_neighbours_A": {"C": [1.92, 1.92, 2.11, 2.11, 2.33, 2.34]}, "guest_hirshfeld_moment_muB": 1.72, "guest_bader_charge_e": 1.54, "sheet_bonds_opened": ["C–C from 1.81 to 2.69 Å", "C–C from 1.81 to 2.69 Å"], "largest_move_of_a_sheet_atom_A": 0.71, "cell_moment_muB": {"r²SCAN+rVV10": 2.0, "HSE06+rVV10": 2.0, "rev-vdW-DF2": 2.0, "RPBE": 2.0}, "work_function_of_the_upper_face_eV": 4.45, "energy_of_bending_the_sheet_alone_eV": 3.25}, "path": {"about": "From above to below, in r²SCAN+rVV10, without the finer mesh. Energies count from the landing from above, and the images' include the smearing's entropy.", "steps": [{"minimum_eV": 0.0, "height_A": 0.95, "nearest_neighbours_A": {"C": [2.08, 2.08, 2.08, 2.08]}}, {"hop": "climbed", "top_eV": 1.75, "images_height_A": [0.95, 0.76, -0.15, -0.91, -0.95], "images_eV": [0.0, 0.23, 1.75, 0.08, 0.0], "images_cell_moment_muB": [2.0, 0.0, 2.0, 2.0, 2.0]}, {"minimum_eV": 0.0, "height_A": -0.95, "nearest_neighbours_A": {"C": [2.08, 2.08, 2.08, 2.08]}}], "crosses_this_far_from_the_axis_A": 0.3}, "structures": {"about": "Cartesian positions in Å, from r²SCAN+rVV10, of the guest and of 24 of the sheet's atoms about its way.", "cell": [[14.728, 0.0, 0.0], [-7.364, 12.755, 0.0], [0.0, 0.0, 14.0]], "empty": ["C -1.94 2.46 0.00", "C -0.87 1.54 0.00", "C -1.89 3.87 0.00", "C 1.89 -3.87 0.01", "C 0.87 -1.54 0.00", "C 1.94 -2.46 0.00", "C 1.77 0.02 0.00", "C 3.10 -0.45 0.00", "C 0.43 2.20 0.00", "C 1.69 1.48 0.00", "C 0.53 3.72 0.00", "C 3.20 -1.84 0.01", "C 4.29 0.30 0.00", "C 2.95 2.32 0.00", "C -4.29 -0.30 0.00", "C -4.23 -1.71 0.00", "C -2.95 -2.32 0.00", "C -3.10 0.45 0.00", "C -1.77 -0.02 0.00", "C -3.20 1.84 0.00", "C -0.53 -3.72 0.00", "C 0.64 -4.52 0.00", "C -1.69 -1.48 0.00", "C -0.43 -2.20 0.00"], "landing_from_above": ["Mo 0.00 0.00 1.11", "C -1.79 2.47 0.15", "C -0.54 1.82 0.27", "C -1.82 3.89 0.03", "C 1.82 -3.89 0.03", "C 0.54 -1.82 0.27", "C 1.79 -2.46 0.15", "C 1.84 0.44 0.27", "C 3.03 -0.32 0.15", "C 0.64 2.55 0.13", "C 1.89 1.83 0.13", "C 0.63 3.94 0.00", "C 3.03 -1.75 0.13", "C 4.28 0.37 0.04", "C 3.10 2.52 0.00", "C -4.28 -0.37 0.04", "C -4.31 -1.78 -0.01", "C -3.10 -2.52 0.00", "C -3.03 0.32 0.15", "C -1.84 -0.44 0.27", "C -3.03 1.75 0.13", "C -0.63 -3.94 0.01", "C 0.61 -4.63 -0.01", "C -1.89 -1.83 0.13", "C -0.64 -2.55 0.13"], "top_of_the_path": ["Mo -0.14 -0.25 -0.38", "C -1.80 2.47 -0.05", "C -0.54 1.80 -0.07", "C -1.82 3.89 0.06", "C 1.88 -3.96 -0.15", "C 0.71 -1.96 -0.55", "C 1.90 -2.57 -0.29", "C 1.83 0.44 -0.07", "C 3.03 -0.32 -0.05", "C 0.64 2.55 0.06", "C 1.89 1.83 0.06", "C 0.63 3.94 0.14", "C 3.07 -1.77 -0.12", "C 4.28 0.36 0.06", "C 3.10 2.52 0.14", "C -4.37 -0.35 -0.15", "C -4.33 -1.77 -0.14", "C -3.10 -2.50 -0.24", "C -3.17 0.37 -0.29", "C -2.05 -0.36 -0.55", "C -3.07 1.78 -0.12", "C -0.61 -3.93 -0.24", "C 0.63 -4.63 -0.14", "C -1.91 -1.78 -0.47", "C -0.59 -2.54 -0.47"]}, "run_times": ["relaxation with r²SCAN+rVV10 in our DFT code (2 atoms): 4 s on 8 vCPUs (AMD EPYC).", "starting structures, relaxed by the learned potential PET-MAD-S 1.6 (70 atoms): 71 s on 4 vCPUs (AMD EPYC).", "r²SCAN+rVV10 relaxations in our DFT code, with searches for lower electronic states, 21 runs (70 to 71 atoms): 85 to 339 s each on 16 vCPUs (AMD EPYC).", "a search for resting places and paths, by the learned potential PET-MAD-S 1.6 (71 atoms): 642 s on 8 vCPUs (AMD EPYC).", "r²SCAN+rVV10 climbing elastic band in our DFT code, with a search for lower electronic states at its top, 2 runs (71 atoms): 1,468 to 1,479 s each on 16 vCPUs (AMD EPYC).", "single points in our DFT code, with searches for lower electronic states, by r²SCAN+rVV10, rev-vdW-DF2, RPBE, 4 runs (1 to 71 atoms): 29 to 680 s each on 16 vCPUs (AMD EPYC).", "HSE06+rVV10 single point in our DFT code, started from r²SCAN+rVV10's, with searches for lower electronic states, 4 runs (1 to 71 atoms): 16 to 29 s each on one H200.", "single points in our DFT code, with searches for lower electronic states, by r²SCAN+rVV10 (70 atoms): 171 s on 16 vCPUs (AMD EPYC).", "r²SCAN+rVV10 relaxation of the solid metal in our DFT code (1 atoms): 9 s on 8 vCPUs (AMD EPYC)."]}